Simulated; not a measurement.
{"formula": "HoNiBi", "space_group": "F-43m", "property": "phonon spectrum", "method": {"name": "harmonic phonons by finite displacements in r²SCAN", "program": "Our DFT code for the forces and phonopy 4.13 for the interpolation, with our own scripts for the force constants and sums", "known_error": "In our tests of r²SCAN on insulators without moments, the highest optical frequency at Γ, without any longitudinal shift, was typically 1.3% from the measured one (91 crystals) and the entropy at 298 K 1.2% (62), with nine in ten within about 6 and 4%, but one soft polar mode was 30% too low."}, "notes": ["The force constants are from frozen waves at 6 distinct wavevectors, on a superlattice that is at least 12 Å across.", "The sums over the modes are given whether or not the crystal survives to each temperature, and leave out anharmonicity and thermal expansion.", "The sums also lack the part of the 4f electrons that are held in the core.", "An instability between the calculated wavevectors could be missed, as could a weak one to a uniform strain.", "The Debye temperature is that of a Debye spectrum with the same mean frequency, and can lie far from the usual one, which rests on the sound waves.", "The dispersion's lines are in the reciprocal axes of the conventional cell, and run from Γ up to the wave that doubles the primitive cell. A point with * is interpolated, which is least sure for the lowest branches, and can make a real mode imaginary. Without the LO–TO splitting, its longitudinal modes may be too low at ζ = 0, and any interpolated point is less sure.", "The vibrations are calculated without spin–orbit coupling, which can shift them with such heavy atoms.", "Our tests of these vibrations against measurement had no crystal with a partly filled 4f shell in the core.", "The remaining notes are on the crystal's structure and ground state.", "Ho is calculated as trivalent, with its 4f electrons held in the core, so their moment and levels are left out. Its PAW file is pslibrary's, regenerated with an added f projector that was set by agreement with VASP.", "Without spin–orbit coupling, the gap in r²SCAN of a compound of Pb, Bi or Po can be far wider than the real one, as it is in PbTe and Bi₂Te₃.", "The ground state's values with spin–orbit coupling are our DFT code's without it, plus the changes that VASP finds in r²SCAN, since our DFT code can't add it with our PAW files that hold 4f electrons in the core."], "caution": "Some of these results are doubtful; see the notes after them.", "values": {"has_imaginary_modes": false, "highest_frequency_cm-1": 181, "optical_frequencies_at_gamma_cm-1": [134, 134, 134, 168, 168, 168], "frequencies_at_zone_boundary_cm-1": {"X": [67, 72, 72, 125, 125, 150, 161, 161, 171], "L": [86, 86, 108, 108, 110, 135, 165, 165, 169]}, "dispersion_cm-1": {"(ζ, 0, 0)": {"ζ = 0": [0, 0, 0, 134, 134, 134, 168, 168, 168], "ζ = 1/4*": [26, 26, 53, 127, 134, 134, 167, 167, 173], "ζ = 1/2": [49, 49, 99, 107, 132, 132, 165, 165, 180], "ζ = 3/4*": [66, 66, 81, 128, 128, 133, 163, 163, 178], "ζ = 1": [67, 72, 72, 125, 125, 150, 161, 161, 171]}, "(ζ, ζ, 0)": {"ζ = 0": [0, 0, 0, 134, 134, 134, 168, 168, 168], "ζ = 1/4*": [37, 46, 68, 127, 127, 134, 167, 168, 174], "ζ = 1/2": [63, 86, 104, 107, 121, 135, 161, 164, 175], "ζ = 3/4*": [68, 83, 85, 115, 130, 146, 157, 161, 171], "ζ = 1": [67, 72, 72, 125, 125, 150, 161, 161, 171]}, "(ζ, ζ, ζ)": {"ζ = 0": [0, 0, 0, 134, 134, 134, 168, 168, 168], "ζ = 1/8*": [27, 27, 42, 132, 132, 133, 168, 168, 171], "ζ = 1/4*": [52, 52, 79, 126, 126, 129, 168, 168, 174], "ζ = 3/8*": [74, 74, 104, 116, 116, 129, 166, 166, 173], "ζ = 1/2": [86, 86, 108, 108, 110, 135, 165, 165, 169]}}, "density_of_states": {"bin_width_cm-1": 10, "percent_of_modes": [0, 0, 0, 1, 1, 2, 7, 8, 7, 5, 4, 7, 12, 9, 3, 4, 19, 11, 0]}, "mean_frequency_cm-1": 123, "mean_frequency_by_element_cm-1": {"Ho": 111, "Ni": 156, "Bi": 102}, "debye_temperature_of_the_mean_frequency_K": 236, "widest_gap_cm-1": 0, "zero_point_energy_meV_per_atom": 22.9, "vibrational_free_energy_meV_per_atom": {"50 K": 22, "100 K": 17, "200 K": -8, "298 K": -44, "600 K": -198, "1000 K": -463}, "vibrational_entropy_J_per_K_mol_atoms": {"50 K": 5.0, "100 K": 15.5, "200 K": 30.4, "298 K": 39.9, "600 K": 57.0, "1000 K": 69.7}, "isochoric_heat_capacity_J_per_K_mol_atoms": {"50 K": 10.3, "100 K": 19.1, "200 K": 23.3, "298 K": 24.2, "600 K": 24.7, "1000 K": 24.9}, "isochoric_specific_heat_at_298_K_J_per_g_K": 0.168, "mean_on_site_force_constant_N_per_m": {"Ho": 131, "Ni": 86, "Bi": 140}, "rms_displacement_along_one_axis_at_298_K_Å": {"Ho": 0.074, "Ni": 0.084, "Bi": 0.072}, "rms_displacement_along_one_axis_at_0_K_Å": {"Ho": 0.032, "Ni": 0.044, "Bi": 0.03}}, "structure": {"cell": {"a": 6.407}, "sites": [["Ho", "4a", 0, 0, 0], ["Ni", "4c", 0.25, 0.25, 0.25], ["Bi", "4b", 0.5, 0.5, 0.5]], "relaxed_in": "r²SCAN", "starting_structure": "a calculated one from the Materials Project"}, "ground_state": {"method": "r²SCAN", "program": "our DFT code", "energy_above_hull_meV_per_atom": 0, "magnetic_order_without_4f_moments": "none"}, "notes_on_the_results": {"notes": ["With so small a gap the electrons are smeared by 0.15 eV, as a metal's are, which can put some of them across it.", "The band gap in r²SCAN is too small for Born charges, so the LO–TO splitting is left out near Γ, and the top of each band of modes may be too low. So may the highest frequency, and any gap between the bands may be too wide or not be real.", "The zone's boundary is listed only where a wave doubles the cell. The softest mode there has 53% of its kinetic energy on Bi and 47% on Ho, and moves the atoms mostly along the wavevector.", "The spectrum has no gap wider than 6 cm⁻¹.", "The remaining notes are on the crystal's structure and ground state.", "The ground state's band edges weren't searched for again with spin–orbit coupling, so its gap with that may be too wide."]}, "run_times": {"this_property": ["Our DFT code, r²SCAN single point (3 atoms, 3,456 k-points): 24 s on 4 vCPUs (AMD EPYC).", "Our DFT code, r²SCAN single point, 14 runs: from 46 s (3 atoms, 3,456 k-points) to 3.1 min (12 atoms, 864 k-points) on 16 vCPUs (AMD EPYC), summing to 28 min.", "phonopy, phonon spectrum and thermal properties from given force constants (3 atoms): 1 s on 4 vCPUs (Intel Xeon).", "phonopy, phonon density of states from given force constants (3 atoms): 1 s on 4 vCPUs (Intel Xeon).", "phonopy, phonon dispersion from given force constants (3 atoms): 1 s on 4 vCPUs (Intel Xeon).", "Together these used 7.4 vCPU-hours."]}}